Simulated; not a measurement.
{"formula": "LaMg2NbN4", "space_group": "Pmn2_1", "property": "point defect", "of": {"defect": "La on Mg's site"}, "method": {"name": "r²SCAN supercell at one k-point, searched from several starting structures in PBEsol, corrected for its size, and set against HSE06's band edges", "program": "VASP 6.6.1, with our DFT code for the band edges and the permittivity, and pydefect 0.10.1 for the correction"}, "notes": ["Charges from +1 to −3 were calculated, in a supercell of 64 atoms whose images lie 10.9 Å apart. There, at one mean-value k-point, away from Γ, VASP relaxed 20 defect structures with PBEsol, and then, with r²SCAN, the best at each charge that the defect held. A relaxation stops, often at its first step in the second functional, once it is predicted to gain under 4 meV more in the first or 8 meV in the second, and that gain is counted. One that runs out of steps may have up to 50 meV left. The size correction (after Kumagai and Oba) uses a static permittivity of 11.6 to 15.5 by axis.", "The remaining notes are on the crystal's structure and ground state.", "The gap in r²SCAN is typically 20 to 30% too narrow, by our tests."], "caution": "Some of these results are doubtful; see the notes after them.", "values": {"host_band_gap_eV": 3.5, "stable_charges": [1, 0], "further_charges_may_be_stable": true, "transition_levels": [{"charges": "+1/0", "above_valence_band_eV": null, "below_conduction_band_eV": null}], "formation_energy_with_fermi_level_at_valence_band_top_eV": {"+1": -1.6, "0": null}, "formation_energy_with_fermi_level_in_mid_gap_eV": 0.15, "growth_for_these_energies": {"favours_the_defect": "most", "chemical_potentials_from_elements_at_0_K_eV": {"La": -1.06, "Mg": -0.2}, "in_equilibrium_with": ["the phases into which the crystal would decompose, in its place", "solid LaN from our own calculations", "solid Mg₂NbN₃ from the Materials Project", "solid MgNb₂N₃ from our own calculations"]}, "opposite_growth": {"chemical_potentials_from_elements_at_0_K_eV": {"La": -2.03, "Mg": -0.85}, "in_equilibrium_with": ["the phases into which the crystal would decompose, in its place", "N₂ gas at 1000 K and 1 bar", "solid LaN from our own calculations", "solid Mg₃N₂ from the Materials Project"], "adds_to_formation_energy_eV": 0.32}}, "structure": {"cell": {"a": 7.4, "b": 5.938, "c": 5.465}, "sites": [["La", "2a", 0, 0.1776, 0], ["Mg", "4b", 0.2493, 0.3316, 0.4846], ["Nb", "2a", 0, 0.8056, 0.4797], ["N", "2a", 0, 0.1352, 0.5322], ["N", "2a", 0, 0.786, 0.1245], ["N", "4b", 0.2162, 0.6608, 0.6055]], "relaxed_in": "r²SCAN", "starting_structure": "a calculated one from the Alexandria database"}, "ground_state": {"method": "r²SCAN", "program": "our DFT code", "energy_above_hull_meV_per_atom": 10, "magnetic_order": "none"}, "notes_on_the_results": {"notes": ["Aligned by the mean electrostatic potential, HSE06's valence-band top lies 0.52 eV below r²SCAN's, and its conduction-band bottom 0.13 eV above r²SCAN's, whose gap is 2.85 eV with the supercell's settings. Unless it is said below, a deep level stays put while those edges move, so its depth changes by that edge's shift.", "The level (+1/0) isn't settled: at a charge of 0, the search for a trapped electron found only one that has at most a quarter of its orbital on any one atom, and whose depth this method can't give. Such a carrier can still be a small polaron that one atom shares with its neighbours. By r²SCAN or r²SCAN+rVV10, with the self-interaction taken out, most that we examined had over two thirds of their orbital on seven atoms. It isn't known whether the defect can turn negative.", "At a charge of +1, it has 4 N at 2.35 to 2.43 Å, where Mg had 4 N at 2.08 to 2.20 Å.", "These energies put the crystal 10 meV per atom above its competing phases of other formulas, which is within the functional's error, so it is taken as level with them, which narrows the chemical potentials' range or fixes them.", "Where La has a partly filled d or f shell, its levels are less sure, since r²SCAN misplaces such a shell. Much of the conduction-band bottom lies on La, whose 4f levels r²SCAN misplaces, so the defect's levels are less sure than usual. At a charge of −1 the extra electrons spread widely from each of the search's usual starting structures that settled in PBEsol, whose conduction band lies too low. So four distorted starting structures were relaxed again at a k-point where that band lies 0.24 eV higher. The lowest structure that kept those electrons localised wasn't the best at that charge back at the usual k-point. A DX centre isn't ruled out.", "These further numbers aren't settled. A state at a charge of 0 isn't counted, since a carrier might trap itself more deeply. A state at a charge of −1 isn't counted, since a carrier is too loosely held for this method to be trusted on its energy. If they are counted, then by r²SCAN's own states, at +1, 0, −1, −2 and −3, (+1/0) lies 0.21 eV below the conduction-band bottom, and (0/−1) lies 0.05 eV below the conduction-band bottom. A carrier in a wide orbital is counted from its band edge there, and moves with it from r²SCAN to HSE06. The energy of an electron in a wide orbital depends on the cell. At its one k-point, the perfect crystal's lowest empty level lies 0.26 eV above the conduction-band bottom. At a charge of 0 the search for a trapped electron found one that is bound by 0.55 eV, but only 22% of it lies on its leading atom. The distortion that traps the electron costs 0.54 eV, so that its light would peak at 2.42 eV.", "These numbers aren't settled, and are only for information. With the Fermi level at the valence-band top, the formation energy came out at 1.85 eV or less at a charge of 0. A bound isn't a run's energy, but that of the next charge with a weakly bound carrier added.", "With the Fermi level at the valence-band top, the formation energy is 8.86 eV at a charge of −2 and 12.77 eV at −3. By these runs those charges are never stable, and in a larger cell the defect may not keep them.", "N₂ is taken as no richer than at 1000 K and 1 bar, and all else is at 0 K. With the Fermi level less than 1.60 eV above the valence-band top its energy is below zero, so it would form until it had pushed the Fermi level back.", "Only the nearest neighbours are listed, so longer bonds may be left out. HSE06 often makes so wide a gap too narrow, by a few tenths of an eV or, in the widest, by over 2 eV, so levels may lie further from one edge or both than is given, and one just inside the true gap may be missed. The edges' error also passes into the formation energies of charged states, and of those with a shallow or localised carrier."], "on_the_method": {"known_error": "This sort of defect wasn't checked systematically, but donors' levels deeper than 0.1 eV were 0.4 eV from measured ones on average, and anion vacancies' 0.6 eV; formation energies were 0.5 eV off for Schottky and Frenkel pairs, nearly all in halides, and a like calculation of neutral oxygen vacancies was 0.8 eV off."}}, "run_times": {"this_property": ["Our DFT code, r²SCAN single point (16 atoms, 36 k-points): 10 s on 4 vCPUs (AMD EPYC).", "Our DFT code, HSE06 single point with band energies (16 atoms, 54 k-points, bands at 2 k-points): 1.7 min on 16 vCPUs (Intel Xeon).", "Our DFT code, r²SCAN single point with band energies (16 atoms, 72 k-points, bands at 4 k-points): 28 s on 4 vCPUs (Intel Xeon).", "Our DFT code, r²SCAN DFPT Γ-point phonons, permittivity and Born charges with their ground state (16 atoms, 36 k-points, further k-points of its own for the field's response): 41 s on 16 vCPUs (Intel Xeon).", "pydefect, finite-size charge corrections, 29 runs: 2 to 4 s each on 4 vCPUs (Intel Xeon), summing to 76 s.", "Its runs, timed or not, include those on the perfect crystal, and any on an element, but not those behind its hull of competing phases."]}}